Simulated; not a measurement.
{"formula": "Ti0.238Hf0.762Te2", "space_group": "P-3m1", "property": "random alloy", "of": {"alloy": "Ti1-xHfxTe2", "x": 0.762}, "method": {"name": "r²SCAN+rVV10 on a special quasirandom cell of 63 atoms, at 0 K and without the entropy of mixing", "program": "The DFT code, and icet 4.0 for the arrangement", "known_error": "We have no test on such alloys, and in our tests on eight alloys of two metals, the mixing energy missed the measured or fitted one by 17 meV per atom on average, and by 48 in Cu–Au."}, "notes": ["Neither end member was found to have moments, and the cell was calculated without spin.", "The distances are means over each shared site's 6 nearest atoms.", "The formation energy is relative to hcp Hf, ω-Ti (lower in r²SCAN+rVV10 than its usual form) and trigonal Te."], "caution": "Some of these results are doubtful; see the notes after them.", "values": {"mixing_energy_meV_per_atom": 8.1, "interaction_parameter_eV_per_shared_site": 0.133, "formation_energy_eV_per_atom": -0.937, "density_g_per_cm3": 7.42, "volume_Å3_per_atom": 30.05, "volume_above_vegards_law_percent": 0.2, "mean_nearest_neighbour_distances_Å": {"Ti–Te": 2.8, "Hf–Te": 2.87}}, "structure": {"cell": {"a": 3.93, "c": 6.738}, "sites": [[{"Ti": 0.238, "Hf": 0.762}, "1a", 0, 0, 0], ["Te", "2d", "1/3", "2/3", 0.2574]], "relaxed_in": "r²SCAN+rVV10", "starting_structure": "one between the relaxed TiTe2 and HfTe2, both begun in the structure of TiTe2, which is a measured one from the Crystallography Open Database"}, "ground_state": {"method": "r²SCAN+rVV10", "program": "dft", "energy_above_hull_meV_per_atom": 8}, "notes_on_the_results": {"notes": ["Those differ slightly, which adds to the error of any difference between the runs, and can by itself fail a check.", "The mixing energy takes the end members on the cell's own k-points, and would be 8.1 meV per atom with them on their usual meshes. In our tests on small cells of metals, the k-points left errors of up to 4 meV per atom in the mixing energy.", "The structure is the supercell's average, in TiTe2's symmetry, and the atoms lie up to 0.09 Å from its sites. A learned potential took the relaxation's first steps, and DFT finished it."]}, "run_times": {"this_property": ["r²SCAN+rVV10 single point, 4 runs (3 atoms): from 6 s (450 k-points, light settings) to 8 s (450 k-points, spin-polarised, light settings) on 4 vCPUs (AMD EPYC), summing to 28 s.", "r²SCAN+rVV10 relaxation, 3 runs (3 atoms): from 9 s to 12 s (both of those: 576 k-points, spin-polarised, 6 steps) on 16 vCPUs (AMD EPYC), summing to 32 s.", "r²SCAN+rVV10 single point with band energies (3 atoms, 648 k-points, bands at 320 k-points): 15 s on 4 vCPUs (AMD EPYC).", "r²SCAN+rVV10 single point with density of states (3 atoms, 2,025 k-points): 15 s on 4 vCPUs (AMD EPYC).", "r²SCAN+rVV10+SOC single point with density of states (3 atoms, 2,025 k-points): 11 s on 16 vCPUs (AMD EPYC).", "The learned potential PET-MAD, first guess at the structure, which DFT may not use (3 atoms): 15 s on 4 vCPUs (AMD EPYC).", "r²SCAN+rVV10 single point, 6 runs (3 atoms): from 7 s (450 k-points, light settings) to 36 s (1,008 k-points) on 4 vCPUs (Intel Xeon), summing to 1.8 min.", "r²SCAN+rVV10 single point (63 atoms, 48 k-points): 7.6 min on 16 vCPUs (Intel Xeon).", "r²SCAN+rVV10 relaxation (3 atoms, 450 k-points, 6 steps): 23 s on 4 vCPUs (Intel Xeon).", "r²SCAN+rVV10 relaxation, 2 runs: 16 s (3 atoms, 2,890 k-points, 5 steps) and 12 min (63 atoms, 3×3×3 k-mesh, 7 steps) on 16 vCPUs (Intel Xeon).", "r²SCAN+rVV10 single point with band energies, 2 runs (3 atoms, 576 k-points): 8 s (bands at 21 k-points) and 18 s (bands at 320 k-points) on 4 vCPUs (Intel Xeon).", "r²SCAN+rVV10 single point with band energies (3 atoms, 576 k-points, bands at 943 k-points): 5 s on 16 vCPUs (AMD EPYC).", "The learned potential PET-MAD, relaxations of the shaken end members, with the choice of their supercell, 2 runs: 39 s (63 atoms) and 40 s (81 atoms) on 4 vCPUs (Intel Xeon).", "HSE06 single point with band energies (3 atoms, 196 k-points, bands at 3 k-points): 26 s on 16 vCPUs (AMD EPYC).", "HSE06 single point with band energies (3 atoms, 196 k-points, bands at 3 k-points): 9 s on 16 vCPUs (AMD EPYC).", "icet and the learned potential PET-MAD, search for a special quasirandom structure, and its relaxation to start DFT from (63 atoms): 22 s on 4 vCPUs (AMD EPYC).", "Together these used 6.1 vCPU-hours.", "Of these, the runs added for a random alloy's supercell (methods run: r²SCAN+rVV10, a learned potential, HSE06) used 6.1 vCPU-hours.", "A calculation may also rest on runs that weren't added for it.", "Its runs, timed or not, include those on its pure end members."]}}